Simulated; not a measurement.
{"fragment": "CHNH2", "formula": "CH3N", "face": "NbSi₂(10-12)", "about": "Part of a network of reactions for the thermal atomic layer deposition of NbSi2 on itself. The slab was cut from the crystal at rev-vdW-DF2's lattice (a = 4.810, c = 6.607 Å), and is 7.6 Å thick, with its lowest 52% of atoms held and Si outermost. In rev-vdW-DF2 it had the lowest surface energy, by only 1 to 3%, of 24 endings of 6 low-index faces that aren't polar, each in its smallest cell, at chemical potentials midway between those of the film's equilibria with its two neighbouring solids. In rev-vdW-DF2's tests of this slab with Cl, CO and an adatom, a finer k-mesh than the energies' moved an energy of adsorption by up to 0.006 eV (0.5%), a wider cell (where the site was the same) by 0.01 eV (1.0%), and more held layers by 0.03 eV (2.5%), where the percentages are of those energies' mean size.", "method": "Plane-wave PAW DFT. rev-vdW-DF2 made the structures and vibrations, from starts that learned potentials proposed, and r²SCAN+rVV10, optB88-vdW and RPBE are single points on those structures. optB88-vdW is close kin to rev-vdW-DF2, so their agreement shows little, and RPBE has no dispersion, so it binds large fragments too weakly. A star marks what is adsorbed. Each fragment is alone in its cell on a clean face, where a film that grows is crowded and rough. Energies are electronic, with no zero-point energy unless they say so. The slab is Nb27Si60, with its lowest 45 atoms held, in a cell of 1.53 nm² by 22.5 Å, with a dipole correction. Its k-mesh is 2×2 shifted for structures and 3×3 shifted for energies, which are extrapolated from a Gaussian smearing of 0.2 eV. Each energy had a search for lower electronic states. rev-vdW-DF2's also tested for a magnet, and the other methods have spin only where it found one. Free molecules and solids were relaxed in rev-vdW-DF2 too, in cells and meshes of their own, and each method has one cutoff for them and the slab. Atoms count as bonded within 1.22 times the sum of their covalent radii plus 0.1 Å, and hollows of different stacking aren't told apart. Wavenumbers are with the slab held still, so by the reduced mass the stretch of a bond to one of its atoms is too low, by up to about half where that atom is much the lighter.", "search": "The learned potential PET-MAD relaxed 40 starts, which were made by docking it at random sites. It then tried 16 changes to the lowest. Another learned potential relaxed 96 more starts. DFT relaxed 4 of the proposed structures.", "known_errors": ["Against 9 binding energies of H, O and small molecules on Ru, Rh and Ir, derived from measurements, the mean absolute error was 0.33 eV (29% of the mean size) in rev-vdW-DF2, 0.49 (43%) in r²SCAN+rVV10, 0.33 (29%) in optB88-vdW and 0.29 (25%) in RPBE. In rev-vdW-DF2, all of them were too strong. RPBE's error is mostly that of NH₃ and two alkanes, which it binds too weakly or not at all. In rev-vdW-DF2, 7 differences between them of over 0.2 eV (0.61 on average) were 25% off, and 100% had the right sign. So rev-vdW-DF2 missed our pass mark (0.2 eV and 25%, with differences under 50% off and 85% right in sign). Trends between faces are barely tested. No measured case had a halogen, a precursor or a large ligand, or was on Mo or a compound.", "A random 75 early fragments were searched again, about three times as hard and from another seed. In rev-vdW-DF2 that found a state over 0.1 eV lower (3% of a mean formation energy) in 6 of them, by at most 0.8 eV. The larger ones among them had had about 50 to 65 starts on PET-MAD, where later ones have 112."], "formation_energy_eV": {"reaction": "CH4(g) + NH3(g) → CHNH2* + 2 H2(g)", "rev-vdW-DF2": 0.79, "r²SCAN+rVV10": 0.92, "optB88-vdW": 0.76, "RPBE": 1.71, "range": "0.95 eV, 91% of their mean size (0.16 eV without RPBE)", "signs": "agree"}, "in_rev-vdW-DF2": {"bonded": "C to 2 Nb and 1 Si; N to 1 Nb", "bonds_to_the_slab_Å": {"C1–Si(s)": [1.89], "C1–Nb(s)": [2.5, 2.52], "N3–Nb(s)": [2.23]}, "own_bonds_Å": {"C1–H2": 1.1, "C1–N3": 1.45, "N3–H4": 1.02, "N3–H5": 1.03}, "bader_charge_e": -0.97, "bader_charges_e": {"C1": -0.7, "H2": 0.04, "N3": -1.09, "H4": 0.39, "H5": 0.38}, "work_function_eV": {"clean": 4.98, "with_it": 4.57}, "d_band_centre_of_the_bonded_atoms_when_clean_eV": 0.6, "largest_move_of_a_slab_atom_Å": 1.05, "wavenumbers_cm-1": "166 273 284 406 496 587 721 884 1042 1073 1271 1553 2982 3195 3423", "poses_and_their_eV_above_it_on_the_structures_mesh": [["C to 2 Nb and 1 Si; N to 1 Nb", 0.0], ["C to 1 Nb and 1 Si; N to 1 Nb", 0.14], ["C to 1 Nb and 1 Si; N to 1 Si", 0.31]], "structure_Å": "C1 0.00 0.00 0.44; H2 -0.31 0.85 1.06; N3 1.24 -0.57 0.92; H4 1.66 -0.10 1.72; H5 1.22 -1.59 1.09; Nb(s) -0.96 1.17 -1.55; Nb(s) 2.01 0.06 -1.08; Si(s) -1.32 -1.24 -0.10"}, "notes_on_the_results": {"doubts": ["It moves an atom of the slab by 1.05 Å, so it doesn't simply lie on the face as that was cut."]}, "run_times": ["a search for a fragment's poses with the learned potential PET-MAD (92 atoms): 124 s on 16 vCPUs (AMD EPYC).", "relaxations with a learned potential, and not DFT (92 atoms): 13 s on one shared H100.", "rev-vdW-DF2 relaxation of a slab, 5 runs (87 to 92 atoms): 33 to 181 s each on 16 vCPUs (AMD EPYC, Intel Xeon).", "rev-vdW-DF2 single point on a slab, with a search for lower electronic states, 3 runs (87 to 92 atoms): 16 to 813 s each on 16 vCPUs (AMD EPYC, Intel Xeon).", "r²SCAN+rVV10 single point on a slab, with a search for lower electronic states, 2 runs (87 to 92 atoms): 116 to 126 s each on 16 vCPUs (AMD EPYC).", "optB88-vdW single point on a slab, with a search for lower electronic states, 2 runs (87 to 92 atoms): 36 to 60 s each on 16 vCPUs (AMD EPYC).", "RPBE single point on a slab, with a search for lower electronic states, 2 runs (87 to 92 atoms): 31 to 62 s each on 16 vCPUs (AMD EPYC, Intel Xeon).", "rev-vdW-DF2 force constants of an adsorbate by finite differences in the DFT code (92 atoms): 521 s on 16 vCPUs (Intel Xeon)."]}